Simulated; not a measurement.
{"molecule": "TiH3", "what": "How titanium trihydride ionises, takes up an electron and breaks into ions, in the gas", "formula": "H3Ti", "about": "Each species is calculated as one molecule in vacuum, in its lowest form found. Molecules are chosen to fill series, and some have never been made.", "series": ["The ions of MH3, in the gas", "The ions of TiH2X, in the gas", "The ions of TiX3, in the gas", "The ions of TiHₙ, in the gas", "The ions of TiH₃₋ₙFₙ, in the gas", "The ions of TiH₃₋ₙClₙ, in the gas", "Ions by the loss of H from MH3, in the gas", "Ions by the loss of H from TiH2X, in the gas", "Ions by the loss of X from TiH2X, in the gas", "Ions by the loss of X from TiX3, in the gas", "Ions by the loss of H from TiHₙ, in the gas", "Ions by the loss of H from TiH₃₋ₙFₙ, in the gas", "Ions by the loss of H from TiH₃₋ₙClₙ, in the gas"], "method": {"program": "PySCF 2.15.1, with density fitting. Our own code converges most of its orbitals, by direct minimisation, moves the atoms, and does some of its sums in a faster order.", "structures": "Relaxed in ωB97X-D3(BJ) and def2-TZVP (def2-SVP on C and H past 12 atoms), with core potentials beyond Kr, and with diffuse s and p functions for an anion. Differences of its forces gave the harmonic vibrations. Hirshfeld's charges and spins rest on spherical, spin-restricted Hartree–Fock atoms in their ground configurations, with fractional fillings.", "search": "A neutral's shapes, conformers and spins were searched with the learned potential OrbMol-v2, and then with DFT. Each ion was relaxed in its likely spins, first in def2-SVP, from the neutral's structure, from forms that the potential proposed and, with up to 8 atoms, from stretched and bent ones. It's the lowest form that any start reached, even if its bonds changed. Other isomers weren't searched for, and may lie lower.", "energies": "Differences of single points on those structures, with all electrons and scalar relativity (X2C), in x2c-TZVPPall with diffuse s, p and d functions (on H, x2c-TZVPall with a diffuse s). Each electronic state is the lowest found in ωB97X-D3(BJ), and the other methods start from it. Open shells are unrestricted, and so is a singlet where that was found to lower it. The main method is ωB97M-V, whose VV10 term is added after convergence, and B2GP-PLYP is a double hybrid. Each species has the spin that is lowest in ωB97M-V, unless all three other functionals put another lower. PBE0, and r²SCAN more so, tend to spread a hole or an extra electron too widely, which makes such ions too stable. An anion counts only if it holds its electron, in ωB97M-V and at its own structure, since the energy of one that doesn't depends on the basis.", "CCSD(T)": "On BHandHLYP's determinant of the same state, in x2c-QZVPPall with diffuse s to f functions (on H, x2c-TZVPPall with diffuse s and p). The empty orbitals are cut to the natural ones with fillings over about 10⁻⁴, and MP2 adds the rest. The valence is correlated, with the outer core of groups 1 to 12 and the filled d shell of groups 13 and 14. It isn't extrapolated to a complete basis.", "shared_terms": "Every method's value includes the same spin–orbit shift, from two-component X2C with Boettger's screening, in a split-valence basis, with 30% exact and 70% non-collinear Slater exchange, whose spin part is scaled where a transition metal's spin would otherwise change. In tests that scaling itself lowered a state by up to 0.14 eV (2% of an ionisation energy), and which states had it isn't recorded. The shift can also miss much of a degenerate level's lowering, which matters most in small radicals of heavy metals. Adiabatic values and thresholds are for 0 K, with the same unscaled zero-point energies. Vertical ones have none. An affinity is positive where the anion lies below the neutral.", "neutrals_whose_search_was_refined_in_PBE0-D3(BJ)_in_dft": ["TiH3", "TiH2"]}, "checks_against_measurements": ["On 24 measured vertical ionisation energies of transition metals' compounds (d⁰ and d¹⁰ halides and oxides, metallocenes and two carbonyls), ωB97M-V is off by a mean of 0.22 eV (2.3%), which passes the limit of 5% that was set beforehand, as do its trends. It had no case like this one, so this counts as unchecked.", "On 23 measured adiabatic ionisation energies of transition metals' compounds (small oxides, carbonyls, Cp compounds and three monofluorides), ωB97M-V is off by a mean of 0.22 eV (2.9%), which passes the limit of 5% that was set beforehand, as do its trends. It had no case like this one, so this counts as unchecked.", "On 36 measured adiabatic electron affinities of transition metals' compounds (mostly oxides and carbonyls, with only two halides), ωB97M-V is off by a mean of 0.20 eV (9.8%), which passes the limit of 12% that was set beforehand, as do its trends. Its mean signed error is -5.6%, and its largest is 0.82 eV. Its differences between related molecules are 32% off, and 71 of the 72 that are clearly not zero have the right sign. The other methods' mean errors are PBE0-D3(BJ) 9.5% on 36, r²SCAN-D4 10.7% on 36, B2GP-PLYP-D3(BJ) 18.5% on 36, CCSD(T) 4.9% on 30.", "On 14 measured vertical detachment energies (two thirds of them of metal halides' closed-shell anions), ωB97M-V is off by a mean of 0.13 eV (2.7%), but that is too few to judge. It gave no value for 1 more. Its mean signed error is -2.0%, and its largest is 0.22 eV. Its differences between related molecules are 17% off, and 5 of the 5 that are clearly not zero have the right sign. The other methods' mean errors are PBE0-D3(BJ) 11.1% on 14, r²SCAN-D4 15.0% on 14, B2GP-PLYP-D3(BJ) 5.4% on 14, CCSD(T) 1.2% on 14.", "On 16 measured thresholds of dissociative ionisation (of halomethanes, three hydrides and three carbonyls), ωB97M-V is off by a mean of 0.25 eV (2.1%), which passes the limit of 3% that was set beforehand, as do its trends. It had no case like this one, so this counts as unchecked.", "Vertical affinities and the other thresholds have no check of their own."], "check_of_the_search": "120 of these molecules, of up to 25 atoms, were drawn at random and calculated again from other starts, with twice the search. Of 63 main-group ones, 59 kept their ionisation energies and adiabatic affinity within 0.05 eV (about 0.5% of an ionisation energy), and in 1 a value changed by over 0.2 eV or only one search found the ion. Of 57 with a transition metal, 54 kept their ionisation energies and adiabatic affinity within 0.05 eV (about 0.5% of an ionisation energy), and in none a value changed by over 0.2 eV or only one search found the ion.", "check_in_a_second_code": "Psi4 1.11 repeated ωB97M-V's single points for 56 small molecules drawn at random, from its own first guess and with no search for the electronic state. Of 99 adiabatic ionisation energies and affinities, 88 agree within 0.02 eV (about 0.2% of an ionisation energy, or 1% of an affinity), and 9 differ by over 0.1 eV. In 8 of those Psi4's total energies are the higher, as they would be if it stopped in a higher state. The median difference is 0.3 meV. ", "doubts": ["Some of these results are doubtful; see the notes after them."], "ionisation": {"vertical_ionisation_energy": {"eV": {"ωB97M-V": 8.82, "PBE0-D3(BJ)": 8.76, "r²SCAN-D4": 8.62, "B2GP-PLYP-D3(BJ)": 8.8, "CCSD(T)": 8.7}, "agreement": "They agree on its sign, and span 0.20 eV (2% of ωB97M-V's).", "of_which_eV": {"spin–orbit": 0.0}}, "adiabatic_ionisation_energy": {"the_ion_is": "rearranged", "eV": {"ωB97M-V": 7.07, "PBE0-D3(BJ)": 7.04, "r²SCAN-D4": 7.2, "B2GP-PLYP-D3(BJ)": 7.01, "CCSD(T)": 7.24}, "agreement": "They agree on its sign, and span 0.23 eV (3% of ωB97M-V's).", "of_which_eV": {"zero-point": 0.11, "spin–orbit": 0.0}}, "the_ion's_relaxation_from_the_neutral's_structure_in_ωB97M-V_eV": -1.87, "the_orbital_that_is_emptied_in_ωB97M-V": {"percent_on": {"Ti 3d": 71, "Ti 4s": 17, "H 1s": 6, "beyond the free atoms' filled and partly filled shells": 5}, "rms_radius_Å": 1.2, "without_that_electron_it_is_a": "singlet"}, "notes": ["TiH3⁺ has 1 new H–H contact at a bonding distance (0.77 Å).", "A spectrum is unlikely to show the adiabatic value, since that form is so unlike the neutral, and a barrier may lie between them.", "In the search's def2-SVP, the lowest form with the neutral's bonds is a triplet 3.1 eV higher, which may not be a minimum."]}, "attachment": {"vertical_electron_affinity": {"eV": {"ωB97M-V": 0.87, "PBE0-D3(BJ)": 0.88, "r²SCAN-D4": 0.89, "B2GP-PLYP-D3(BJ)": 0.77, "CCSD(T)": 0.82}, "agreement": "They agree on its sign, and span 0.12 eV (14% of ωB97M-V's).", "of_which_eV": {"spin–orbit": 0.0}}, "adiabatic_electron_affinity": {"eV": {"ωB97M-V": 1.21, "PBE0-D3(BJ)": 1.19, "r²SCAN-D4": 1.14, "B2GP-PLYP-D3(BJ)": 1.09, "CCSD(T)": 1.11}, "agreement": "They agree on its sign, and span 0.12 eV (10% of ωB97M-V's).", "of_which_eV": {"zero-point": 0.08, "spin–orbit": 0.0}}, "anion's_vertical_detachment_energy": {"eV": {"ωB97M-V": 1.5, "PBE0-D3(BJ)": 1.44, "r²SCAN-D4": 1.39, "B2GP-PLYP-D3(BJ)": 1.37, "CCSD(T)": 1.38}, "agreement": "They agree on its sign, and span 0.13 eV (9% of ωB97M-V's).", "of_which_eV": {"spin–orbit": 0.0}}, "the_ion's_relaxation_from_the_neutral's_structure_in_ωB97M-V_eV": -0.25, "the_extra_electron's_orbital_in_the_relaxed_anion_in_ωB97M-V": {"percent_on": {"Ti 3d": 97}, "rms_radius_Å": 1.1, "without_that_electron_it_is_a": "doublet"}}, "breaking": {"a_threshold_is": "The least energy that an electron has to bring, for two parts at rest in their lowest forms. An ion can appear later than that, since no barrier or rate of breaking is calculated, and attachment happens only at the molecule's resonances, which aren't calculated either. A negative threshold means that the step gives out energy. To break a bond into neutrals or an ion pair, an electron usually has to excite the molecule first, which can take several eV more than the energy given. Only the breaks that are listed were calculated, and another, such as one within a ligand or the loss of H2 or HX, may need less.", "breaks": [{"parts": [{"species": "TiH2", "name": "titanium dihydride", "spins": {"TiH2": "triplet", "TiH2⁺": "quartet", "TiH2⁻": "quartet"}, "in_ωB97M-V_eV": {"adiabatic ionisation energy, to TiH2⁺ (rearranged)": 6.9, "adiabatic electron affinity": 0.54}, "notes": ["TiH2⁺ has 1 new H–H contact at a bonding distance (0.77 Å).", "In the search's def2-SVP, the lowest form with the neutral's bonds is a doublet 0.9 eV higher, which may not be a minimum."]}, {"species": "H", "name": "hydrogen atom", "spins": {"H": "doublet", "H⁺": "singlet", "H⁻": "singlet"}, "in_ωB97M-V_eV": {"adiabatic ionisation energy": 13.45, "adiabatic electron affinity": 0.76}}], "thresholds": [{"bond dissociation energy at 0 K": "TiH3 → TiH2 + H", "eV": {"ωB97M-V": 2.52, "PBE0-D3(BJ)": 2.41, "r²SCAN-D4": 2.53, "B2GP-PLYP-D3(BJ)": 2.46, "CCSD(T)": 2.65}, "agreement": "They agree on its sign, and span 0.24 eV (10% of ωB97M-V's).", "of_which_eV": {"zero-point": -0.18, "spin–orbit": 0.0}}, {"dissociative ionisation": "e⁻ + TiH3 → TiH2⁺ (rearranged) + H + 2 e⁻", "eV": {"ωB97M-V": 9.43, "PBE0-D3(BJ)": 9.26, "r²SCAN-D4": 9.43, "B2GP-PLYP-D3(BJ)": 9.28, "CCSD(T)": 9.76}, "agreement": "They agree on its sign, and span 0.50 eV (5% of ωB97M-V's).", "of_which_eV": {"zero-point": -0.02, "spin–orbit": 0.0}, "dissociation_energy_of_TiH3⁺_into_these_in_ωB97M-V_eV": 2.36}, {"dissociative ionisation": "e⁻ + TiH3 → TiH2 + H⁺ + 2 e⁻", "eV": {"ωB97M-V": 15.98, "PBE0-D3(BJ)": 16.05, "r²SCAN-D4": 16.13, "B2GP-PLYP-D3(BJ)": 16.04, "CCSD(T)": 16.25}, "agreement": "They agree on its sign, and span 0.27 eV (2% of ωB97M-V's).", "of_which_eV": {"zero-point": -0.18, "spin–orbit": 0.0}, "dissociation_energy_of_TiH3⁺_into_these_in_ωB97M-V_eV": 8.91}, {"dissociative attachment": "e⁻ + TiH3 → TiH2⁻ + H", "eV": {"ωB97M-V": 1.98, "PBE0-D3(BJ)": 1.75, "r²SCAN-D4": 1.85, "B2GP-PLYP-D3(BJ)": 1.96, "CCSD(T)": 2.05}, "agreement": "They agree on its sign, and span 0.30 eV (15% of ωB97M-V's).", "of_which_eV": {"zero-point": -0.22, "spin–orbit": 0.0}, "dissociation_energy_of_TiH3⁻_into_these_in_ωB97M-V_eV": 3.19}, {"dissociative attachment": "e⁻ + TiH3 → TiH2 + H⁻", "eV": {"ωB97M-V": 1.76, "PBE0-D3(BJ)": 1.83, "r²SCAN-D4": 1.85, "B2GP-PLYP-D3(BJ)": 1.95, "CCSD(T)": 1.93}, "agreement": "They agree on its sign, and span 0.19 eV (11% of ωB97M-V's).", "of_which_eV": {"zero-point": -0.18, "spin–orbit": 0.0}, "dissociation_energy_of_TiH3⁻_into_these_in_ωB97M-V_eV": 2.97}, {"ion pair": "e⁻ + TiH3 → TiH2⁺ (rearranged) + H⁻ + e⁻", "eV": {"ωB97M-V": 8.66, "PBE0-D3(BJ)": 8.68, "r²SCAN-D4": 8.75, "B2GP-PLYP-D3(BJ)": 8.78, "CCSD(T)": 9.04}, "agreement": "They agree on its sign, and span 0.38 eV (4% of ωB97M-V's).", "of_which_eV": {"zero-point": -0.02, "spin–orbit": 0.0}}]}], "notes": ["In ωB97M-V the lowest dissociative ionisation here is e⁻ + TiH3 → TiH2⁺ (rearranged) + H + 2 e⁻, at 9.43 eV. It's the lowest in the other methods too.", "Of the thresholds given, the lowest whose ion keeps its own bonds is e⁻ + TiH3 → TiH2 + H⁺ + 2 e⁻, at 15.98 eV.", "In ωB97M-V the lowest dissociative attachment here is e⁻ + TiH3 → TiH2 + H⁻, at 1.76 eV. Another is lower in PBE0-D3(BJ)."]}, "structures": [{"species": "TiH3", "spin": "doublet", "⟨S²⟩_in_ωB97M-V": 0.76, "in_ωB97X-D3(BJ)": {"parts": [{"part": "Ti", "count": 1, "Hirshfeld_charge_e": 0.54, "Hirshfeld_spin": 1.05}, {"part": "H", "count": 3, "distances_Å": {"Ti–H": 1.733}, "Hirshfeld_charge_e": -0.18, "Hirshfeld_spin": -0.02}], "angles_degrees": {"H–Ti–H": [120]}, "zero_point_energy_eV": 0.405, "harmonic_wavenumbers_cm⁻¹": "128 646 646 1687 1687 1736", "atoms_Å": "Ti 0.000 0.000 0.000; H -0.316 0.908 -1.442; H -1.186 -0.045 1.264; H 1.590 -0.624 0.291"}}, {"species": "TiH3⁺", "spin": "triplet", "⟨S²⟩_in_ωB97M-V": 2.01, "spins_relaxed": ["singlet", "triplet"], "electronic_energies_of_other_low_spins_over_this_one_eV": {"singlet": {"ωB97M-V": 0.43, "PBE0-D3(BJ)": 0.49, "r²SCAN-D4": 0.59, "B2GP-PLYP-D3(BJ)": 0.49, "note": "This is a mixture of spins (⟨S²⟩ is 0.99 in ωB97M-V), so the pure singlet's gap may differ much. It's probably about twice as large."}}, "starts_relaxed": {"by the learned potential": 22, "by DFT": 13}, "in_ωB97X-D3(BJ)": {"parts": [{"part": "Ti", "count": 1, "Hirshfeld_charge_e": 0.97, "Hirshfeld_spin": 1.96}, {"part": "H", "count": 1, "distances_Å": {"Ti–H": 2.085}, "Hirshfeld_charge_e": 0.09, "Hirshfeld_spin": 0.03}, {"part": "H", "count": 1, "distances_Å": {"Ti–H": 1.693}, "Hirshfeld_charge_e": -0.14, "Hirshfeld_spin": -0.01}, {"part": "H", "count": 1, "distances_Å": {"Ti–H": 2.125}, "Hirshfeld_charge_e": 0.08, "Hirshfeld_spin": 0.02}], "angles_degrees": {"H–Ti–H": [21, 68, 89]}, "zero_point_energy_eV": 0.514, "harmonic_wavenumbers_cm⁻¹": "410 421 601 1024 1777 4063", "atoms_Å": "Ti 0.000 0.000 0.000; H 0.375 -0.394 -2.013; H -0.999 -1.230 -0.597; H 0.897 0.160 -1.919"}}, {"species": "TiH3⁻", "spin": "triplet", "⟨S²⟩_in_ωB97M-V": 2.01, "spins_relaxed": ["singlet", "triplet"], "electronic_energies_of_other_low_spins_over_this_one_eV": {"singlet": {"ωB97M-V": 0.32, "PBE0-D3(BJ)": 0.31, "r²SCAN-D4": 0.27, "B2GP-PLYP-D3(BJ)": 0.33, "note": "This is a mixture of spins (⟨S²⟩ is 0.94 in ωB97M-V), so the pure singlet's gap may differ much. It's probably about twice as large."}}, "starts_relaxed": {"by the learned potential": 36, "by DFT": 14}, "in_ωB97X-D3(BJ)": {"parts": [{"part": "Ti", "count": 1, "Hirshfeld_charge_e": -0.12, "Hirshfeld_spin": 1.97}, {"part": "H", "count": 1, "distances_Å": {"Ti–H": 1.906}, "Hirshfeld_charge_e": -0.29, "Hirshfeld_spin": 0.0}, {"part": "H", "count": 2, "distances_Å": {"Ti–H": 1.876}, "Hirshfeld_charge_e": -0.29, "Hirshfeld_spin": 0.02}], "angles_degrees": {"H–Ti–H": [111, 125]}, "zero_point_energy_eV": 0.32, "harmonic_wavenumbers_cm⁻¹": "353 486 514 1231 1249 1334", "atoms_Å": "Ti 0.000 0.000 0.000; H -0.396 0.924 -1.620; H -1.203 -0.215 1.423; H 1.644 -0.817 0.384"}}], "notes_on_the_results": {"doubts": ["ωB97M-V is 0.38 eV from CCSD(T) for e⁻ + TiH3 → TiH2⁺ (rearranged) + H⁻ + e⁻, so the main value is unsure.", "The doublet of TiH2⁻ lies too close to its quartet to be sure of its spin."]}, "run_times": ["ωB97X-D3(BJ) relaxations of a neutral species, with its vibrations, and its single points in four functionals and with spin–orbit coupling, and its ions at that structure, its Hartree–Fock orbitals and its dipole in small fields, in PySCF, 3 runs (1 to 4 atoms): 6 to 170 s each on 4 vCPUs (AMD EPYC).", "CCSD(T) in a quadruple-zeta basis, in PySCF, 9 runs (1 to 4 atoms): 4 to 68 s each on 4 vCPUs (AMD EPYC, Intel Xeon).", "search over the ions' shapes, conformers and spins, with the learned potential OrbMol-v2, 2 runs (3 to 4 atoms): 22 to 29 s each on 4 vCPUs (AMD EPYC, Intel Xeon).", "ωB97X-D3(BJ) relaxations of a cation, with its vibrations, and its single points in four functionals and with spin–orbit coupling, in PySCF, 3 runs (1 to 4 atoms): 4 to 225 s each on 4 vCPUs (AMD EPYC, Intel Xeon).", "ωB97X-D3(BJ) relaxations of an anion, with its vibrations, and its single points in four functionals and with spin–orbit coupling, in PySCF, 3 runs (1 to 4 atoms): 4 to 185 s each on 4 vCPUs (AMD EPYC)."]}